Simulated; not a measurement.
{"film": "amorphous In–Ga oxide (In:Ga = 1:5)", "defect": "two H in an oxygen vacancy", "method": "Plane-wave PAW DFT in VASP 6.6.1, with the potentials In_d, Ga_d_GW, Zn, O and H, at 450 eV, in a periodic amorphous cell of about 72 metal atoms, made self-consistent at the one k-point (¼, ¼, ¼). Each run begins with a rough one in PBEsol, which in a charged cell gives a BRMIX warning, as it starts from neutral atoms. Every run is a single point at a structure that r²SCAN relaxed in our DFT code, in a cell that a learned potential had quenched. A defect's structure is a minimum from a search about one site. It needn't be the lowest there, nor its charge the stable one. The cell has one defect for about 100 O, and a uniform background cancels any charge. Its O are matched to the perfect film's by the least movement, which also names any vacant site, and a distance from the defect is from the nearest of that site and its H. r²SCAN and LAK are meta-GGAs, and HSE06 is a screened hybrid. A shift is a core electron's binding energy, as XPS sees it, less its element's mean in the perfect cell. An initial-state shift has no hole, and is that of the depth of r²SCAN's 1s level, for the metals too. A shift with the hole comes from the cost in total energy of taking an electron from one atom's O 1s, In 3d, Ga 2p or Zn 2p shell and out of the cell, while the valence electrons relax, without spin, and the atoms and the other core electrons are held. That cost less the 1s level's depth is set against its mean over eight O, or two atoms of that metal, drawn at random from the perfect cell, and the difference is added to the initial-state shift. A defect's cell is aligned with the perfect one on the levels of the half of the atoms that lie furthest from the defect. The atoms described are any hydroxyl's O, the nearest metal to any H on metal and, where electrons are trapped, the nearby metal or pair of metals whose spheres gain most s electrons in r²SCAN. Beside an H, those must also match the metals that hold the electrons in our DFT code. If that leaves no O or no metal, the most changed one is added, which is that within 4 Å whose 1s level the defect moves most, up or down. In, Ga and Zn count as bonded to O within 2.65, 2.35 and 2.5 Å, and to H within 2.45, 2.2 and 2.25, and H to O within 1.3.", "film's_making": "The film is modelled by 8 cubic, periodic and stoichiometric cells of 180 atoms, with no surface and no hydrogen of their own. A learned potential cooled each from a melt, at 10 K/ps from 1,900 to 700 K, at no pressure. r²SCAN relaxed the cells to zero pressure, though a cube keeps a shear stress of about 1 GPa, and aged them: it put a vacancy (neutral, and +2) or a proton at each O, or a hydride beside each metal atom, relaxed, undid that and relaxed again, and kept any form that was over 0.04 eV lower with no O–O or metal–metal bond. A wider search can still find lower ones. A sputtered or ALD film isn't made so, and its structure may differ.", "known_errors": "An initial-state shift can have the wrong sign beside a defect: in our first 450 or so defects, r²SCAN's hole added 0.4 to 1.0 eV at a hydroxyl, and took 0.3 to 1.0 eV from a metal with trapped electrons, 0.2 ± 0.1 from a hydride's metal and 0.1 ± 0.2 from an O beside a vacancy. Beside a charged defect that was alone, with no free carriers, the shifts would be roughly 0.2 eV higher for each positive charge and lower for each negative one, which can be 100% of them, and that isn't added. The few drawn atoms leave the zero of the shifts with a hole unsure by about 0.04 eV, or 8% of a shift of 0.5 eV. In five defects' cells, a cutoff of 600 eV or four k-points moved r²SCAN's shifts by at most 0.01 eV, or 2% of their mean size. Between gases, such shifts were within about 5% of those of PySCF with all electrons, though each metal had only two or three gases. No larger cell was tried, and no second code has repeated a film.", "lab_check": "Against hydroxyls' measured O 1s shifts in eight crystalline hydroxides and oxyhydroxides, r²SCAN's were 14% (0.16 eV) off on average, mostly too small, which passes our bar of 25%. LAK's and HSE06's were 12% off. In amorphous InGaZnO₄, ZnGa₂O₄ and ZnAl₂O₄, seven separations of O 1s from a metal's line, less the same in that metal's own oxide, were 92% (0.23 eV) off in r²SCAN, which misses that bar, though the sources themselves scatter by 0.1 to 0.3 eV. The shifts of metal–metal bonds in GaSe and InSe had the right sign and were 33% too small, but are too few for a test. No shift at a vacancy or a hydride was checked.", "series": "XPS shifts: pairs of H in oxygen vacancies in amorphous In–Ga oxide (In:Ga = 1:5)", "cell": {"name": "cell 1, site 81", "atoms_with_no_defect": "In12 Ga60 O108", "side_Å": 12.97, "film's_density_g/cm³": 5.5}, "charge": "0", "hydrogen_is": "two H on metals", "metals_about_the_vacant_site_in_the_perfect_film": "InGa3", "atoms_within_4_Å_of_the_defect_or_described_below,_by_their_numbers_in_this_cell,_xyz_in_Å": "the vacant site: 0.79 -0.62 0.60; H 179: 0.00 0.00 0.00; H 180: 2.03 -0.58 1.27; Ga 60: 0.99 0.69 -1.03; Ga 23: 1.43 0.72 2.14; In 6: 2.39 -2.12 0.03; O 161: 0.31 -3.03 0.32; O 104: 1.56 -0.38 3.71; O 175: -0.12 -0.07 -2.51; O 177: 1.53 1.92 0.57; O 78: 2.53 -0.36 -1.21; O 118: -1.88 -1.43 -0.96; O 133: -0.39 1.14 2.25; Ga 63: -1.88 0.37 -1.85; O 171: -1.22 2.09 -1.22; In 7: -0.65 2.57 0.76; O 166: 2.79 -3.19 1.77; O 90: 4.44 -1.11 2.55; Ga 45: -1.42 -2.39 0.63; O 144: 2.81 1.87 3.02; O 101: -1.58 -1.74 2.35; Ga 62: 4.13 0.54 3.33; O 153: 4.80 1.12 1.22; O 155: 1.30 2.24 -2.09; Ga 18: 3.82 -2.67 3.17; O 145: 4.44 -2.20 -0.50; O 138: -3.09 0.43 1.41; Ga 69: -1.87 0.10 2.89; In 9: 5.42 -0.78 0.65; Ga 54: 0.40 -1.79 4.07; In 8: 3.51 2.71 0.72; Ga 61: 0.13 -1.70 -3.27; O 139: -3.67 0.63 -1.29; Ga 35: -0.30 3.00 -2.55", "atoms": [{"line": "O 1s of atom 177", "is": "the most changed O within 4 Å", "neighbours_(and_how_many_O_each_metal_has)": "Ga at 1.98 Å (4 O), Ga at 2.09 Å (4 O), In at 2.14 Å (6 O), In at 2.28 Å (5 O)", "from_the_defect_Å": 2.52, "in_the_perfect_film": "Ga at 1.94 Å (5 O), Ga at 1.95 Å (5 O), In at 2.19 Å (6 O), In at 2.41 Å (5 O)", "moved_from_there_Å": 0.09, "initial-state_shift_in_r²SCAN_eV": -0.11, "of_which_the_change_from_the_perfect_film_eV": -0.51, "shift_with_the_hole_eV": {"r²SCAN": -0.57, "LAK": -0.6, "HSE06": -0.59}}, {"line": "Ga 2p of atom 60", "is": "the nearest metal to an H on metal", "neighbours": "O at 1.87, 1.91, 2.00 and 2.09 Å; H at 1.59 Å; nearest metal Ga at 3.01 Å", "from_the_defect_Å": 1.59, "in_the_perfect_film": "O at 1.87, 1.92, 1.92, 1.95 and 2.07 Å; nearest metal Ga at 3.07 Å", "moved_from_there_Å": 0.17, "initial-state_shift_in_r²SCAN_eV": -0.3, "of_which_the_change_from_the_perfect_film_eV": -0.45, "shift_with_the_hole_eV": {"r²SCAN": -0.48, "LAK": -0.46, "HSE06": -0.51}}, {"line": "Ga 2p of atom 23", "is": "the nearest metal to an H on metal", "neighbours": "O at 1.87, 1.92, 1.98 and 2.00 Å; H at 1.68 Å; nearest metal Ga at 2.95 Å", "from_the_defect_Å": 1.68, "in_the_perfect_film": "O at 1.85, 1.85, 1.94, 2.06 and 2.07 Å; nearest metal Ga at 3.07 Å", "moved_from_there_Å": 0.21, "initial-state_shift_in_r²SCAN_eV": -0.07, "of_which_the_change_from_the_perfect_film_eV": -0.2, "shift_with_the_hole_eV": {"r²SCAN": -0.35, "LAK": -0.34, "HSE06": -0.35}}], "other_atoms_within_4_Å": {"columns": "the atom (and its neighbours), its distance from the defect in Å, its initial-state shift in r²SCAN, and the change in that from the perfect film, in eV", "rows": ["In 6 (5 O and 1 H, was 6 O) 2.01 0.11 -0.09", "O 161 (In2Ga2) 2.47 0.41 0.11", "O 104 (InGa2) 2.49 -0.17 -0.14", "O 175 (Ga3) 2.51 -0.33 -0.43", "O 78 (InGa2) 2.52 0.18 -0.05", "O 118 (Ga3) 2.56 0.16 -0.18", "O 133 (InGa2) 2.56 -0.18 -0.11", "Ga 63 (5 O) 2.67 0.11 -0.10", "O 171 (InGa2) 2.71 0.28 -0.34", "In 7 (5 O) 2.76 0.35 -0.07", "O 166 (In2Ga) 2.77 -0.31 0.03", "O 90 (InGa2) 2.79 -0.12 -0.10", "Ga 45 (4 O) 2.83 0.51 0.02", "O 144 (In2Ga2) 3.11 0.17 0.00", "O 101 (Ga3, was Ga4) 3.15 0.32 -0.34", "Ga 62 (5 O) 3.15 -0.51 -0.09", "O 153 (In2Ga2) 3.25 -0.47 -0.04", "O 155 (Ga3) 3.33 -0.06 -0.03", "Ga 18 (4 O) 3.35 -0.07 -0.13", "O 145 (In2Ga) 3.40 -0.26 0.05", "O 138 (Ga3) 3.43 -0.73 -0.04", "Ga 69 (6 O) 3.44 -0.44 -0.04", "In 9 (5 O) 3.45 -0.32 -0.05", "Ga 54 (4 O, was 5 O) 3.46 0.09 -0.04", "In 8 (6 O) 3.65 -0.19 -0.15", "Ga 61 (4 O) 3.69 0.01 -0.16", "O 139 (Ga3) 3.94 -0.34 0.06", "Ga 35 (4 O) 3.95 -0.09 -0.17"]}, "initial-state_shifts_in_r²SCAN_of_the_cell's_107_O": {"mean_change_from_the_perfect_film_of_the_17_within_4_Å_eV": -0.12, "greatest_eV": {"here": 0.83, "at_the_same_sites_in_the_perfect_film": 0.76}, "number_over_+0.8_eV": {"here": 1, "at_the_same_sites_in_the_perfect_film": 0}}, "mean_seconds_for_one_hole_on_16_vCPUs,_with_the_last_two_starting_from_r²SCAN's_orbitals": {"the start in PBEsol": 293, "r²SCAN": 452, "LAK": 556, "HSE06": 3024}, "run_times": ["r²SCAN ground state, with core levels and field gradients, in VASP, 2 runs (180 to 181 atoms): 590 to 779 s each on 16 vCPUs (Intel Xeon).", "single points with a core hole in r²SCAN, then LAK, then HSE06, in VASP, 3 runs (181 atoms): 3,851 to 5,015 s each on 16 vCPUs (AMD EPYC).", "LAK ground state, with core levels and field gradients, in VASP (181 atoms): 856 s on 16 vCPUs (Intel Xeon).", "HSE06 ground state, with core levels and field gradients, in VASP (181 atoms): 3,299 s on 16 vCPUs (Intel Xeon)."]}